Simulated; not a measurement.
{"formula": "NiO", "space_group": "Fm-3m", "property": "relaxed structure and ground state", "method": {"name": "optB88-vdW", "program": "VASP 6.6.1", "in_general": "The crystal is relaxed with density functional theory in VASP, a plane-wave PAW code, using optB88-vdW, a nonlocal van der Waals functional, with spin. DFT starts from a learned potential's guess (PET-MAD or PET-OMat) where that lies near the starting structure, and from the starting structure too where the guess goes far. A few collinear magnetic orders are tried wherever a moment survives, and the relaxation keeps the starting symmetry unless such an order lowers it. All this is at 0 K, for perfectly ordered crystals, without zero-point energy, spin–orbit coupling or a Hubbard U. VASP gives the energies, forces and stresses, and our own optimiser moves the atoms and the cell, with the stress corrected for the finite cutoff.", "caveats": ["This functional's exchange is a GGA's, which makes a magnetic insulator's gap far too narrow, or closes it. In our test rev-vdW-DF2 gave NiCl₂ 1.0 eV, where HSE06 gave 4.2."]}, "notes": ["This functional's exchange is a GGA's, which makes a magnetic insulator's gap far too narrow, or closes it. In our test rev-vdW-DF2 gave NiCl₂ 1.0 eV, where HSE06 gave 4.2."], "values": {"volume_Å3_per_atom": 9.15, "density_g_per_cm3": 6.78, "formation_energy_eV_per_atom": -0.848, "band_gap_eV": 0.92, "least_direct_gap_eV": 1.14, "magnetic_order": "antiferromagnetic", "net_spin_moment_μB_per_formula_unit": 0.0, "largest_atomic_spin_moment_μB": 1.35}, "structure": {"cell": {"a": 4.183}, "sites": [["Ni", "4a", 0, 0, 0], ["O", "4b", 0.5, 0.5, 0.5]], "relaxed_in": "optB88-vdW", "starting_structure": "a measured one from the Crystallography Open Database", "before_relaxation": {"space_group": "Fm-3m", "cell": {"a": 4.177}, "sites": [["Ni", "4a", 0, 0, 0], ["O", "4b", 0.5, 0.5, 0.5]]}}, "measured": ["Measured at an unlisted temperature: a = 4.177 Å (Malingowski et al., Inorganic Chemistry, 2012; COD 4329325). The relaxed volume is 0.4% larger."], "notes_on_the_results": {"notes": ["Relaxed NiO: space group Fm-3m, 2 atoms in the primitive cell, 9.15 Å³ per atom, 6.78 g/cm³", "Neighbours: Ni has 6 O at 2.09 Å [NiO₆ octahedron]. O has 6 Ni at 2.09 Å. The shortest Ni–Ni distance is 2.96 Å.", "Formation energy: −0.848 eV per atom, from ferromagnetic fcc Ni (space group Fm-3m) and O₂ molecules.", "Magnetism: antiferromagnetic, with no net moment. Spins are opposed in half of the Ni–Ni pairs at 2.96 Å and in all at 4.18 Å. The spins form alternating (111) layers, 2.4 Å apart. The pairs that O bridges at over 140° are Ni–O–Ni at 4.18 Å (180°), all opposed. The moments within atomic spheres, whose radii are about 0.4 of each atom's shortest bond and so grow with it, are Ni ±1.35 μB.", "This is the lowest state found from seven collinear starts. On the structure relaxed from parallel spins, rougher runs with fewer k-points give the states these energies in meV per Ni, by the share of Ni–Ni pairs that are opposed: this order (half at 2.97 Å and all at 4.20 Å), −265; 1/4 at 2.97 Å and half at 4.20 Å, −154; 1/3 at 2.97 Å and 1/3 at 4.20 Å, −84; 2/3 at 2.97 Å and 1/3 at 4.20 Å, −61; parallel, 0. With each relaxed and with the full k-points, this state lies 266 meV per Ni below parallel spins. The list leaves out further states, from +39 up. In the list, the states at −84, −61 and 0 are metals.", "This order strains the crystal by up to 0.4%, which is averaged out in the structure above.", "Band gap (optB88-vdW): 0.92 eV, indirect. The least direct gap is 1.14 eV. That is in the zone of the magnetic cell, which is twice as large as the crystal's primitive cell and folds its bands."]}, "run_times": {"this_calculation": ["VASP, optB88-vdW single point, 12 runs: from 11 s (2 atoms, 9×9×9 k-mesh, light settings) to 5.7 min (2 atoms, 6×6×6 k-mesh, spin-polarised, light settings) on 16 vCPUs, summing to 11 min.", "The learned potential PET-OMat, finite-difference Hessian to precondition DFT's relaxation, 3 runs: from 8 s (4 atoms) to 9 s (2 atoms) on 4 vCPUs, summing to 26 s.", "VASP, optB88-vdW relaxation, 3 runs (spin-polarised, 3 steps): from 47 s (4 atoms, 108 k-points) to 68 s (2 atoms, 18×18×18 k-mesh) on 16 vCPUs (AMD EPYC), summing to 2.9 min.", "VASP, optB88-vdW single point with band energies (4 atoms, 500 k-points, bands at 201 k-points, spin-polarised): 59 s on 16 vCPUs (AMD EPYC).", "Together these used 3.9 vCPU-hours."]}}